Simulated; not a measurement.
{"formula": "Sr4Ag5Zn2", "space_group": "P2/m", "property": "electric field gradients and quadrupole couplings", "method": {"name": "r²SCAN", "program": "dft", "known_error": "In our tests on 74 crystals, 83 quadrupole couplings of various elements lay typically 10% from the measured ones, and within 25% four times in five, though small ones can be far off."}, "notes": ["The gradients are for atoms at rest. Vzz is the tensor's principal value of largest size. A coupling is the size of eQVzz/h, for the isotope's tabulated quadrupole moment Q (Stone, IAEA, INDC(NDS)-0833, 2021). A site's number counts its element's sites in the structure's order."], "caution": "Some of these results are doubtful; see the notes after them.", "values": {"sites": {"Sr1": {"Vzz_1e21_V_per_m2": 1.64, "asymmetry": 0.75, "isotope": "87Sr", "quadrupole_coupling_size_MHz": 12.1, "highest_NQR_line_MHz": 1.92}, "Sr2": {"Vzz_1e21_V_per_m2": -3.45, "asymmetry": 0.42, "isotope": "87Sr", "quadrupole_coupling_size_MHz": 25.4, "highest_NQR_line_MHz": 4.18}, "Ag1": {"Vzz_1e21_V_per_m2": -11.4, "asymmetry": 0.78}, "Ag2": {"Vzz_1e21_V_per_m2": 8.37, "asymmetry": 0.44}, "Ag3": {"Vzz_1e21_V_per_m2": 9.2, "asymmetry": 0.61}, "Zn": {"Vzz_1e21_V_per_m2": 4.37, "asymmetry": 0.12, "Vzz_axis": "along b", "isotope": "67Zn", "quadrupole_coupling_size_MHz": 12.9, "highest_NQR_line_MHz": 3.86}}}, "structure": {"cell": {"a": 7.558, "b": 4.527, "c": 8.645, "beta": 91.44}, "sites": [["Sr", "2m", 0.2384, 0, 0.3728], ["Sr", "2m", 0.2697, 0, 0.8684], ["Ag", "1b", 0, 0.5, 0], ["Ag", "2n", 0.0783, 0.5, 0.6508], ["Ag", "2n", 0.3736, 0.5, 0.1221], ["Zn", "2n", 0.4242, 0.5, 0.6261]], "relaxed_in": "r²SCAN", "starting_structure": "a calculated one from the Alexandria database"}, "ground_state": {"method": "r²SCAN", "program": "dft", "energy_above_hull_meV_per_atom": 52, "magnetic_order": "none"}, "notes_on_the_results": {"notes": ["At Zn, a coarser mesh of k-points changes the gradient by 12%.", "At Sr1, Sr2, Ag1, Ag2 and Ag3, a coarser mesh of k-points may change the gradient by up to a quarter, or by 0.04 × 10²¹ V/m² where it is small."]}, "run_times": {"this_property": ["r²SCAN single point with electric field gradients, 2 runs (11 atoms): 16 s (320 k-points) and 25 s (630 k-points) on 16 vCPUs (AMD EPYC)."]}}